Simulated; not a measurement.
{"formula": "Ba2Pt3Zn", "space_group": "Pmm2", "property": "orbital make-up of the electronic states", "method": {"name": "r²SCAN, with Löwdin's projections of the states", "program": "our DFT code", "known_error": "In our tests on 61 crystals, our DFT code and VASP agreed within 0.05 eV on a centre and 1 point on a share nine times in ten, but another choice of orbitals often changes a share by 10 to 60% of itself, and typically moves a centre by 0.1 eV, or by 0.3 for an early metal's d and 0.7 for a metal's p."}, "notes": ["Our DFT code projects the states on free atoms' orbitals, made orthogonal by Löwdin's method, and our own script averages over energy, so counts and shares are approximate.", "A shell's centre is the mean energy of the middle 80% of its filled states, over all its element's atoms, and its marks are the means around their 10% and 90% points. Its count includes its share of the bonds, so a formally empty shell has one too.", "In our tests against measurement (in arXiv:1505.05245 and arXiv:2007.11150), r²SCAN put the d states of Zn and Cd 1.6 to 3.2 eV too high.", "Energies are from the Fermi level, and states are counted down to −12 eV, or −17 for Ba 5p and Zn 3d. A shell may have gaps between its marks, so its centre is a mean and needn't be a level. Weight in a distant band can pull a mark far out, and the centre too.", "Densities of states are of both spins, and are converged to about 5%, except beside narrow peaks and in dips. Those at the Fermi level are averaged over about 0.1 eV, so beside a steep edge they take in its tail.", "The rest of the states lies in shells that aren't named, such as most elements' outer s, or in no orbital, as between the atoms. Most metals' empty p shells aren't projected on, so their neighbours' counts and shares take in part of that weight.", "The empty d shell of Ba is projected on for the shares, and not for the counts.", "The d shell of Ba is wide enough to take in part of the neighbours' states, so its weight at the Fermi level can be too high.", "These states are calculated without spin–orbit coupling, which would split Ba 5p and Pt 5d."], "values": {"filled_shells": {"Ba 5p": {"electrons_per_atom": 6.0, "centre_eV": -13.53, "lower_mark_eV": -13.8, "upper_mark_eV": -13.1}, "Pt 5d": {"electrons_per_atom": 9.3, "centre_eV": -2.9, "lower_mark_eV": -4.5, "upper_mark_eV": -1.4}, "Zn 3d": {"electrons_per_atom": 10.0, "centre_eV": -7.36, "lower_mark_eV": -7.5, "upper_mark_eV": -7.2}}, "states_at_the_fermi_level_per_eV_per_atom": 0.4, "mean_states_per_eV_per_atom_in_ranges_from_the_fermi_level": {"−1.5 to 0 eV": 0.55, "−0.3 to 0 eV": 0.3, "0 to 0.3 eV": 0.59, "0 to 1.5 eV": 0.55}, "shares_at_the_fermi_level_percent": {"Pt 5d": 47, "Ba 5d": 24, "Zn 3d": 1, "the rest": 29}, "states_at_the_fermi_level_per_eV_per_atom_of_its_element": {"Ba 5d": 0.29, "Pt 5d": 0.38, "Zn 3d": 0.013}}, "structure": {"cell": {"a": 4.427, "b": 4.576, "c": 7.714}, "sites": [["Ba", "1a", 0, 0, 0], ["Ba", "1c", 0.5, 0, 0.4737], ["Pt", "1b", 0, 0.5, 0.3234], ["Pt", "1b", 0, 0.5, 0.6606], ["Pt", "1d", 0.5, 0.5, 0.1448], ["Zn", "1d", 0.5, 0.5, 0.821]], "relaxed_in": "r²SCAN", "starting_structure": "a calculated one from the Alexandria database"}, "ground_state": {"method": "r²SCAN", "program": "our DFT code", "energy_above_hull_meV_per_atom": 80, "magnetic_order": "none"}, "notes_on_the_results": {"notes": ["Within 1.5 eV of the Fermi level the density of states, per eV and atom and averaged over about 0.1 eV, is highest (1.92) at −1.40 eV. It stays above half of that from −1.53 to −1.27 eV, which reaches beyond those 1.5 eV. Within 1.5 eV of the Fermi level it is lowest (0.042) at −0.90 eV."]}, "run_times": {"this_property": ["Our DFT code, r²SCAN single point with density of states, 2 runs (6 atoms, 320 k-points, 1,890-point k-mesh for the density of states): 21 to 24 s each on 16 vCPUs (AMD EPYC).", "Of these, the runs added for the analysis of the shells (methods run: r²SCAN) used 5.6 vCPU-minutes.", "Of these, the runs added for the analysis of the Fermi level (methods run: r²SCAN) used 6.4 vCPU-minutes.", "A calculation may also rest on runs that weren't added for it."]}}